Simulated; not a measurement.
{"material": "amorphous Hf₅₅La₃₉Zr₆ oxide", "family": "amorphous high-κ oxides", "design": {"base": "Hf", "second": "Zr", "second_percent": 6, "third": "La", "third_percent": 39, "fourth": null, "fourth_percent": 0, "nitrogen": 0}, "nominal_atomic_percent": {"Hf": 19.61, "La": 13.9, "O": 64.35, "Zr": 2.14}, "method": "One cell of this glass, which learned potentials quenched from the melt and DFT then relaxed. One cell's values scatter about the glass's. Springs kept the hot anions from pairing. So fast a quench leaves more disorder than a real glass has, and the composition may really crystallise or unmix. VASP then calculated the cells in r²SCAN+rVV10 at one k-point, without spin. A cell counts as relaxed if no force is over 0.15 eV/Å. A learned potential proposes how the ions follow a strain or a field, and directions in which it slides are pinned. That can leave one cell's modulus a fifth too high. The moduli are Voigt's averages, an upper bound. Neighbours are counted within 1.32 times the cation's usual distance to its three nearest anions, and their means are over the cations. The mean bond length averages each kind of bond's median. The formation energy is from the elements' crystals and molecules, whose runs had their own cutoff and k-meshes, with no correction. The electrons' responses are plain r²SCAN's. The spectrum is of independent electrons on a finer mesh, with the empty bands raised by HSE06's shift. Tauc's line is fitted where α is 30,000 to 200,000 per cm, and no gap is given where it ends well below the cells' lowest transitions. The index is at 633 nm, from ε∞ in a finite field, with that spectrum's dispersion.", "check_against_measurements": {"summary": "Against measurements on dense films and bulk glasses of oxides and oxynitrides, this method's mean error, and its root-mean-square error in a change, were: density 1% low and 5% (45 cases); Young's modulus 18% low and 21% (29 cases); index 1% high and 3% (34 cases); dielectric constant κ 3% low and 37% (76 cases); Tauc gap 13% low and 23% (31 cases, and 1 with no value). Over amorphous materials of all sorts, they were 1% high and 2% for 50 bond lengths, and 1% high and 13% for 53 coordination numbers. No formation energy or thermal conductivity was compared.", "properties": {"density": {"bar": "met", "least_change_taken_as_resolved": "12%"}, "Young's modulus": {"bar": "missed, with an error in a change of 21% (23% among films), against a bar of 11% and 64% for predicting no change", "least_change_taken_as_resolved": "26%"}, "refractive index": {"bar": "missed, with an error in a change of 4.1% among films, against a bar of 3.5% and 19% for predicting no change", "least_change_taken_as_resolved": "7%"}, "dielectric constant κ": {"bar": "missed, with an error in a change of 37% (45% among films), against a bar of 15% and 90% for predicting no change", "least_change_taken_as_resolved": "57%"}, "Tauc gap": {"bar": "missed, with an error in a change of 23%, against a bar of 9% and 39% for predicting no change", "least_change_taken_as_resolved": "26%"}, "mean bond length": {"bar": "missed, with an error in a change of 2.7% among films, against a bar of 2% and 22% for predicting no change", "least_change_taken_as_resolved": "4%"}, "mean coordination number": {"bar": "missed, with an error in a change of 13% (15% among films), against a bar of 10% and 69% for predicting no change", "least_change_taken_as_resolved": "17%"}}}, "known_limit": "In the comparison with measurements, five of nine films with much La or Zr had a calculated κ of 1.6 to 1.8 times the measured one, though two of LaLuO₃ had a third too little. So a rise in κ that comes from adding either may not be real.", "atoms_in_the_cell": {"Hf": 20, "La": 14, "O": 65, "Zr": 2}, "density_g_per_cm3": 7.826, "youngs_modulus_gpa": 100.104, "mean_coordination": 6.444, "mean_bond_length_angstrom": 2.261, "formation_energy_ev_per_atom": -3.734, "static_dielectric_constant": 22.29, "refractive_index": 2.069, "tauc_gap_ev": 5.28, "bulk_modulus_gpa": 104.642, "shear_modulus_gpa": 37.337, "electronic_dielectric_constant": 4.154, "hse06_gap_between_levels_at_gamma_ev": 5.078, "failures": [], "structure_from_the_learned_potential": {"cubic_cell_side_angstrom": 11.306, "positions_angstrom": {"Hf": [[0.871, 1.648, 8.893], [10.178, 3.284, 0.603], [8.629, 0.567, 2.093], [0.05, 6.983, 4.731], [0.185, 6.401, 1.062], [11.301, 9.442, 1.99], [9.84, 11.1, 10.226], [5.286, 7.145, 6.658], [7.061, 3.854, 7.031], [1.692, 4.213, 3.686], [8.196, 6.676, 5.208], [4.345, 5.242, 9.262], [6.535, 1.293, 4.534], [5.321, 10.913, 6.851], [1.105, 1.006, 0.941], [2.21, 6.775, 7.271], [3.99, 1.271, 10.132], [2.052, 9.437, 10.4], [9.024, 2.756, 8.913], [0.868, 5.133, 9.558]], "La": [[4.442, 0.56, 2.082], [8.766, 3.852, 3.404], [2.808, 9.335, 4.617], [11.186, 0.722, 4.414], [0.3, 9.819, 7.266], [6.541, 9.656, 10.471], [6.546, 3.385, 0.025], [4.042, 7.435, 1.016], [9.232, 7.094, 8.553], [8.02, 6.76, 1.071], [3.617, 2.926, 6.871], [6.41, 9.057, 3.517], [5.225, 4.745, 3.744], [10.98, 4.073, 6.505]], "O": [[8.212, 7.597, 3.461], [6.934, 4.867, 2.101], [2.49, 4.868, 8.124], [10.417, 0.937, 8.317], [7.019, 3.277, 8.956], [9.84, 7.689, 5.982], [2.067, 2.256, 10.502], [10.887, 1.588, 10.764], [7.325, 7.097, 7.04], [5.531, 0.472, 11.078], [3.544, 6.744, 5.734], [8.589, 10.674, 0.407], [9.893, 10.513, 2.905], [11.111, 3.514, 8.963], [4.06, 7.042, 8.328], [1.509, 11.038, 9.116], [1.495, 10.882, 5.599], [7.869, 7.708, 10.242], [0.235, 6.071, 7.871], [6.248, 8.251, 1.286], [8.512, 1.567, 3.968], [10.639, 1.682, 1.966], [9.871, 5.014, 1.627], [7.356, 4.681, 5.125], [6.022, 6.983, 4.734], [9.537, 9.787, 8.749], [6.762, 11.291, 2.708], [1.671, 8.289, 8.806], [10.195, 7.827, 1.446], [5.662, 2.459, 3.182], [7.125, 11.058, 5.816], [5.351, 4.975, 7.345], [9.851, 5.496, 4.717], [0.153, 3.123, 4.35], [3.283, 5.027, 2.199], [4.774, 0.133, 4.812], [4.724, 9.114, 6.398], [0.686, 4.33, 0.309], [4.174, 0.715, 8.15], [8.9, 4.629, 7.636], [3.966, 8.975, 10.667], [2.692, 5.518, 10.617], [1.938, 2.603, 2.053], [9.915, 10.875, 6.054], [1.415, 2.286, 7.124], [1.328, 11.057, 2.522], [1.247, 8.066, 6.044], [8.339, 2.428, 1.301], [0.216, 10.411, 0.121], [5.887, 2.404, 6.124], [1.227, 5.451, 5.435], [2.844, 0.059, 0.206], [1.53, 8.085, 0.704], [4.161, 9.248, 2.72], [6.704, 10.431, 8.213], [8.912, 3.928, 10.561], [4.344, 2.538, 0.646], [8.467, 2.135, 6.973], [0.735, 8.512, 3.567], [0.801, 5.908, 2.939], [5.405, 5.518, 10.914], [10.883, 6.392, 10.408], [4.309, 3.203, 9.416], [8.309, 0.955, 9.553], [3.293, 3.682, 4.698]], "Zr": [[8.515, 0.045, 7.36], [2.833, 3.839, 0.624]]}}, "structure_relaxed_by_dft": {"cubic_cell_side_angstrom": 11.265, "positions_angstrom": {"Hf": [[0.862, 1.638, 8.842], [10.143, 3.27, 0.609], [8.61, 0.561, 2.087], [0.06, 6.97, 4.711], [0.2, 6.385, 1.056], [11.264, 9.418, 1.986], [9.827, 11.055, 10.178], [5.266, 7.117, 6.632], [7.026, 3.823, 7.017], [1.687, 4.196, 3.66], [8.177, 6.664, 5.2], [4.338, 5.223, 9.222], [6.516, 1.283, 4.506], [5.27, 10.869, 6.812], [1.108, 1.008, 0.926], [2.212, 6.725, 7.212], [3.985, 1.259, 10.107], [2.043, 9.388, 10.355], [8.987, 2.747, 8.894], [0.867, 5.12, 9.515]], "La": [[4.391, 0.532, 2.101], [8.732, 3.846, 3.399], [2.795, 9.375, 4.567], [11.143, 0.735, 4.398], [0.278, 9.749, 7.226], [6.535, 9.63, 10.442], [6.51, 3.354, 0.066], [4.047, 7.41, 1.009], [9.209, 7.07, 8.519], [8.009, 6.722, 1.057], [3.593, 2.903, 6.845], [6.417, 9.032, 3.514], [5.198, 4.744, 3.77], [10.938, 4.061, 6.479]], "O": [[8.231, 7.583, 3.451], [6.904, 4.868, 2.109], [2.484, 4.834, 8.101], [10.357, 0.937, 8.286], [6.973, 3.268, 8.945], [9.826, 7.684, 5.989], [2.053, 2.23, 10.464], [10.845, 1.598, 10.705], [7.295, 7.069, 7.032], [5.532, 0.478, 11.054], [3.571, 6.625, 5.685], [8.58, 10.64, 0.407], [9.864, 10.474, 2.914], [11.07, 3.502, 8.928], [4.039, 7.021, 8.287], [1.434, 10.969, 9.083], [1.484, 10.872, 5.602], [7.84, 7.684, 10.197], [0.235, 6.044, 7.822], [6.247, 8.225, 1.285], [8.497, 1.56, 3.965], [10.598, 1.64, 1.938], [9.857, 5.002, 1.626], [7.331, 4.665, 5.123], [6.036, 6.971, 4.718], [9.493, 9.737, 8.705], [6.735, 11.263, 2.704], [1.65, 8.223, 8.777], [10.171, 7.812, 1.437], [5.656, 2.473, 3.177], [7.078, 10.992, 5.776], [5.325, 4.95, 7.32], [9.82, 5.49, 4.718], [0.111, 3.133, 4.296], [3.273, 5.026, 2.192], [4.727, 0.134, 4.78], [4.678, 9.07, 6.347], [0.692, 4.316, 0.296], [4.117, 0.709, 8.118], [8.864, 4.609, 7.621], [3.965, 8.94, 10.595], [2.683, 5.516, 10.574], [1.912, 2.61, 2.042], [9.862, 10.843, 6.026], [1.378, 2.288, 7.066], [1.37, 11.018, 2.522], [1.286, 8.041, 5.999], [8.318, 2.43, 1.317], [0.218, 10.383, 0.13], [5.853, 2.373, 6.114], [1.236, 5.435, 5.419], [2.835, 0.038, 0.187], [1.541, 8.062, 0.7], [4.162, 9.251, 2.687], [6.647, 10.388, 8.172], [8.869, 3.922, 10.54], [4.309, 2.509, 0.658], [8.419, 2.123, 6.958], [0.75, 8.488, 3.548], [0.802, 5.899, 2.934], [5.365, 5.489, 10.9], [10.833, 6.373, 10.371], [4.278, 3.195, 9.407], [8.267, 0.934, 9.523], [3.272, 3.63, 4.678]], "Zr": [[8.465, 0.032, 7.339], [2.831, 3.841, 0.608]]}}, "run_times": ["melt and quench on the learned potential PET-MAD-S 1.6 (with VASP's single points, to correct its pressure), 6 runs (98 to 101 atoms): 5,364 to 8,869 s each on 4 vCPUs (AMD EPYC, Intel Xeon).", "r²SCAN+rVV10 relaxation in VASP, 6 runs (98 to 101 atoms): 555 to 10,649 s each on 16 vCPUs (AMD EPYC, Intel Xeon).", "r²SCAN response to a field in VASP, 4 runs (98 to 101 atoms): 1,913 to 5,750 s each on 16 vCPUs (AMD EPYC, Intel Xeon).", "r²SCAN+rVV10 force constants in VASP, 4 runs (98 to 101 atoms): 1,807 to 2,393 s each on 16 vCPUs (AMD EPYC, Intel Xeon).", "r²SCAN+rVV10 elastic constants in VASP, 6 runs (98 to 101 atoms): 1,647 to 3,402 s each on 16 vCPUs (AMD EPYC, Intel Xeon).", "HSE06 levels in VASP, 4 runs (98 to 101 atoms): 368 to 1,239 s each on 16 vCPUs (AMD EPYC, Intel Xeon).", "r²SCAN optical spectrum in VASP, 4 runs (98 to 101 atoms): 1,174 to 1,324 s each on 16 vCPUs (AMD EPYC, Intel Xeon)."]}